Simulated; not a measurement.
{"material": "β-Al₁.₂₅Ga₀.₇₅O₃/β-Al₁.₅Ga₀.₅O₃ on β-Al₁.₅Ga₀.₅O₃(001)", "family": "junctions of β-Ga₂O₃'s alloys", "design": {"substrate": "beta-Al1.5Ga0.5O3", "face": "001", "first": "beta-Al1.25Ga0.75O3", "second": "beta-Al1.5Ga0.5O3"}, "junction": "β-Al₁.₂₅Ga₀.₇₅O₃/β-Al₁.₅Ga₀.₅O₃ on β-Al₁.₅Ga₀.₅O₃(001)", "structure": "β-gallia", "substrate": "β-Al₁.₅Ga₀.₅O₃", "face": "(001)", "method": {"program": "dft", "version": "0.2.0 for most permittivities and relaxations of superlattices", "settings": "PAW at 520 eV. Each layer is relaxed in r²SCAN as a strained bulk crystal. Its band edges are those of a dielectric-dependent hybrid, which is PBE0 with its share of exact exchange set once to the inverse of the layer's electronic permittivity in r²SCAN. r²SCAN adds the shifts from a finer k-mesh and from spin–orbit coupling. The potentials at the atoms of an r²SCAN superlattice line up the two layers, whose middles are held while the interfaces relax, and the barriers are the mean of its two interfaces'."}, "check_against_measurements": {"summary": "The barrier for electrons was compared with 10 measured junctions of β-(Al,Ga)₂O₃ on β-Ga₂O₃ (Bhuiyan et al., 2020, 2021 and 2023; Wakabayashi et al., 2018), each a valence offset from photoemission plus measured gaps, with up to 52% Al, which was rounded to eighths. Its mean error was 0.07 eV in a value and 0.12 eV in a change between two junctions, but nine of the ten come from one laboratory and are uncertain by 0.15 to 0.2 eV, and four are on (100), which isn't offered here since its calculated value depends by up to 0.2 eV on where the alloy's cell is cut. The barrier for holes, on which the type of alignment rests, failed its check, and the face's effect, alloys with In or more Al, other substrates and the gaps are unchecked.", "properties": {"barrier for electrons": {"bar": "met", "least_change_taken_as_resolved": "0.2 eV"}}, "failed": {"barrier for holes": "an error in a change of 0.133 eV, against a bar of 0.06 and 0.125 for predicting no change"}}, "warnings": "An alloy is one small ordered cell, the interfaces are undoped, and the atoms don't vibrate. Whether a layer could be grown, or would relax its strain, separate or take another structure, is untested.", "definitions": "The barrier for electrons is the second layer's conduction edge less the first's, and that for holes is the first's valence edge less the second's. Of the four methods, the last is the result, and the only one that the check against measurements speaks of. The substrate only sets the lattice in the plane. Strain is positive under tension, against a lattice that in an alloy is interpolated linearly between calculated ones.", "barriers_from_the_first_layer_into_the_second_eV": {"r²SCAN": {"electrons": 0.176, "holes": 0.022}, "HSE06": {"electrons": 0.161, "holes": 0.028}, "dielectric-dependent hybrid": {"electrons": 0.195, "holes": 0.092}, "that hybrid with spin–orbit coupling": {"electrons": 0.195, "holes": 0.092}}, "calculated_alignment": "between straddling and staggered, as one barrier is under 0.1 eV", "layers": [{"material": "β-Al₁.₂₅Ga₀.₇₅O₃", "is_an_ordered_model_of_an_alloy": true, "strains_along_the_cell_vectors_in_the_plane_percent": [-0.47, -0.54], "principal_strains_in_the_plane_percent": [-0.54, -0.47], "strain_along_the_growth_percent": 0.17, "mean_bonds_A": {"Al–O": 1.925, "Al–O in tetrahedra": 1.78, "Ga–O in tetrahedra": 1.834}, "electronic_permittivity_r2scan": 3.24, "share_of_exact_exchange": 0.308, "orbitals_of_the_edges_r2scan": {"valence": {"O 2p": 0.981, "Al 3p": 0.006, "Ga 4p": 0.005}, "conduction": {"O 2s": 0.308, "O 2p": 0.067, "Al 3s": 0.229, "Al 3p": 0.005, "Ga 4s": 0.38, "Ga 4p": 0.011}}, "gap_eV": {"r²SCAN": 4.254, "HSE06": 5.395, "dielectric-dependent hybrid": 6.755, "that hybrid with spin–orbit coupling": 6.755}, "structure_before_relaxing_A": {"symbols": ["O", "O", "O", "O", "O", "O", "O", "O", "O", "O", "O", "O", "Al", "Al", "Al", "Al", "Al", "Ga", "Ga", "Ga"], "cell": [[11.919, 0.0, 0.0], [0.0, 2.942, 0.0], [-1.376754, 0.0, 5.538742]], "positions": [[1.815192, 0.0, 0.609262], [7.774692, 1.471, 0.609262], [5.557998, 0.0, 1.423457], [11.517498, 1.471, 1.423457], [9.255371, 0.0, 2.42043], [3.295871, 1.471, 2.42043], [1.286874, 0.0, 3.118312], [7.246374, 1.471, 3.118312], [4.984248, 0.0, 4.115285], [-0.975252, 1.471, 4.115285], [8.727054, 0.0, 4.92948], [2.767554, 1.471, 4.92948], [7.434239, 0.0, 1.739165], [1.474739, 1.471, 1.739165], [3.108007, 0.0, 3.799577], [9.067507, 1.471, 3.799577], [10.564055, 0.0, 1.135442], [4.604555, 1.471, 1.135442], [-0.02181, 0.0, 4.4033], [5.93769, 1.471, 4.4033]]}, "structure_after_relaxing_A": {"symbols": ["O", "O", "O", "O", "O", "O", "O", "O", "O", "O", "O", "O", "Al", "Al", "Al", "Al", "Al", "Ga", "Ga", "Ga"], "cell": [[11.919, 0.0, 0.0], [0.0, 2.942, 0.0], [-1.398751, 0.0, 5.531333]], "positions": [[1.779194, -0.0, 0.658631], [7.780664, 1.471, 0.646116], [5.62371, 0.0, 1.433665], [11.493902, 1.471, 1.407056], [9.264861, 0.0, 2.400719], [3.247961, 1.471, 2.423931], [1.280573, 0.0, 3.09044], [7.28469, 1.471, 3.111646], [4.905558, -0.0, 4.095546], [-1.036845, 1.471, 4.093407], [8.7568, 0.0, 4.931587], [2.73362, 1.471, 4.878852], [7.452383, -0.0, 1.76316], [1.418449, 1.471, 1.760454], [3.088873, 0.0, 3.756462], [9.073523, 1.471, 3.789304], [10.549526, -0.0, 1.127083], [4.58339, 1.471, 1.120498], [-0.020456, 0.0, 4.417113], [5.942114, 1.471, 4.407662]]}}, {"material": "β-Al₁.₅Ga₀.₅O₃", "is_an_ordered_model_of_an_alloy": true, "strains_along_the_cell_vectors_in_the_plane_percent": [0.0, 0.0], "principal_strains_in_the_plane_percent": [0.0, 0.0], "strain_along_the_growth_percent": -0.12, "mean_bonds_A": {"Al–O": 1.928, "Al–O in tetrahedra": 1.771, "Ga–O in tetrahedra": 1.837}, "electronic_permittivity_r2scan": 3.16, "share_of_exact_exchange": 0.317, "orbitals_of_the_edges_r2scan": {"valence": {"O 2p": 0.98, "Al 3p": 0.01}, "conduction": {"O 2s": 0.3, "O 2p": 0.085, "Al 3s": 0.257, "Al 3p": 0.016, "Ga 4s": 0.339}}, "gap_eV": {"r²SCAN": 4.451, "HSE06": 5.584, "dielectric-dependent hybrid": 7.041, "that hybrid with spin–orbit coupling": 7.041}, "structure_before_relaxing_A": {"symbols": ["O", "O", "O", "O", "O", "O", "O", "O", "O", "O", "O", "O", "Al", "Al", "Al", "Al", "Al", "Ga", "Al", "Ga"], "cell": [[11.919, 0.0, 0.0], [0.0, 2.942, 0.0], [-1.369916, 0.0, 5.498929]], "positions": [[1.815944, 0.0, 0.604882], [7.775444, 1.471, 0.604882], [5.559756, 0.0, 1.413225], [11.519256, 1.471, 1.413225], [9.25836, 0.0, 2.403032], [3.29886, 1.471, 2.403032], [1.290724, 0.0, 3.095897], [7.250224, 1.471, 3.095897], [4.989329, 0.0, 4.085704], [-0.970171, 1.471, 4.085704], [8.73314, 0.0, 4.894047], [2.77364, 1.471, 4.894047], [7.436386, 0.0, 1.726664], [1.476886, 1.471, 1.726664], [3.112698, 0.0, 3.772265], [9.072198, 1.471, 3.772265], [10.565457, 0.0, 1.12728], [4.605957, 1.471, 1.12728], [-0.016373, 0.0, 4.371649], [5.943127, 1.471, 4.371649]]}, "structure_after_relaxing_A": {"symbols": ["O", "O", "O", "O", "O", "O", "O", "O", "O", "O", "O", "O", "Al", "Al", "Al", "Al", "Al", "Ga", "Al", "Ga"], "cell": [[11.919, 0.0, 0.0], [0.0, 2.942, 0.0], [-1.387633, 0.0, 5.492395]], "positions": [[1.727608, -0.0, 0.600031], [7.792069, 1.471, 0.639544], [5.633842, 0.0, 1.432929], [11.488919, 1.471, 1.406764], [9.287305, 0.0, 2.391076], [3.22458, 1.471, 2.393696], [1.244062, -0.0, 3.101319], [7.306787, 1.471, 3.098699], [4.897525, -0.0, 4.059466], [-0.957552, 1.471, 4.085631], [8.803759, 0.0, 4.892364], [2.739298, 1.471, 4.852851], [7.465743, 0.0, 1.759684], [1.407232, 1.471, 1.727306], [3.065624, -0.0, 3.732711], [9.124135, 1.471, 3.765089], [10.564383, -0.0, 1.12047], [4.591898, 1.471, 1.123954], [-0.033016, 0.0, 4.371924], [5.939469, 1.471, 4.368441]]}}], "superlattice": {"thicknesses_A": {"β-Al₁.₂₅Ga₀.₇₅O₃": 13.8, "β-Al₁.₅Ga₀.₅O₃": 13.7}, "atoms_held": [1, 4, 7, 10, 13, 16, 19, 21, 23, 25, 26, 28, 31, 34, 37, 39, 41, 44, 46, 48, 51, 53, 54, 56, 58, 60, 63, 66, 69, 72, 75, 78, 80, 82, 85, 88, 91, 93, 95, 98], "structure_before_relaxing_A": {"symbols": ["O", "O", "O", "O", "O", "O", "O", "O", "O", "O", "O", "O", "O", "O", "O", "O", "O", "O", "O", "O", "O", "O", "O", "O", "O", "O", "O", "O", "O", "O", "Al", "Al", "Al", "Al", "Al", "Al", "Al", "Al", "Al", "Al", "Al", "Al", "Al", "Ga", "Ga", "Ga", "Ga", "Ga", "Ga", "Ga", "O", "O", "O", "O", "O", "O", "O", "O", "O", "O", "O", "O", "O", "O", "O", "O", "O", "O", "O", "O", "O", "O", "O", "O", "O", "O", "O", "O", "O", "O", "Al", "Al", "Al", "Al", "Al", "Al", "Al", "Al", "Al", "Al", "Al", "Al", "Ga", "Ga", "Al", "Al", "Al", "Ga", "Ga", "Ga"], "cell": [[11.919, 0.0, 0.0], [0.0, 2.942, 0.0], [4.95304, 0.0, 27.55932]], "positions": [[1.779194, 0.0, 0.658631], [12.299443, 0.0, 6.189964], [10.900692, 0.0, 11.721297], [7.780664, 1.471, 0.646116], [6.381913, 1.471, 6.177449], [4.983162, 1.471, 11.708782], [5.62371, 0.0, 1.433665], [4.224959, 0.0, 6.964998], [2.826208, 0.0, 12.496331], [11.493902, 1.471, 1.407056], [10.095151, 1.471, 6.938389], [8.6964, 1.471, 12.469722], [9.264861, 0.0, 2.400719], [7.86611, 0.0, 7.932052], [6.467359, 0.0, 13.463385], [3.247961, 1.471, 2.423931], [1.84921, 1.471, 7.955264], [12.369459, 1.471, 13.486597], [1.280573, 0.0, 3.09044], [11.800822, 0.0, 8.621773], [7.28469, 1.471, 3.111646], [5.885939, 1.471, 8.642979], [4.905558, 0.0, 4.095546], [3.506807, 0.0, 9.626879], [10.882155, 1.471, 4.093407], [9.483404, 1.471, 9.62474], [8.7568, 0.0, 4.931587], [7.358049, 0.0, 10.46292], [2.73362, 1.471, 4.878852], [13.253869, 1.471, 10.410185], [7.452383, 0.0, 1.76316], [6.053632, 0.0, 7.294493], [4.654881, 0.0, 12.825826], [1.418449, 1.471, 1.760454], [11.938698, 1.471, 7.291787], [10.539947, 1.471, 12.82312], [3.088873, 0.0, 3.756462], [1.690122, 0.0, 9.287795], [9.073523, 1.471, 3.789304], [7.674772, 1.471, 9.320637], [10.549526, 0.0, 1.127083], [9.150775, 0.0, 6.658416], [7.752024, 0.0, 12.189749], [4.58339, 1.471, 1.120498], [3.184639, 1.471, 6.651831], [13.704888, 1.471, 12.183164], [11.898544, 0.0, 4.417113], [10.499793, 0.0, 9.948446], [5.942114, 1.471, 4.407662], [4.543363, 1.471, 9.938995], [9.455914, 0.0, 17.174561], [8.068281, 0.0, 22.666956], [3.601375, 1.471, 17.214074], [14.132742, 1.471, 22.706469], [13.362148, 0.0, 18.007459], [11.974515, 0.0, 23.499854], [7.298225, 1.471, 17.981294], [5.910592, 1.471, 23.473689], [5.096611, 0.0, 18.965606], [15.627978, 0.0, 24.458001], [10.952886, 1.471, 18.968226], [9.565253, 1.471, 24.460621], [10.360001, 0.0, 14.183454], [8.972368, 0.0, 19.675849], [7.584735, 0.0, 25.168244], [4.503726, 1.471, 14.180834], [15.035093, 1.471, 19.673229], [13.64746, 1.471, 25.165624], [14.013464, 0.0, 15.141601], [12.625831, 0.0, 20.633996], [11.238198, 0.0, 26.126391], [8.158387, 1.471, 15.167766], [6.770754, 1.471, 20.660161], [5.383121, 1.471, 26.152556], [6.000698, 0.0, 15.974499], [4.613065, 0.0, 21.466894], [15.144432, 0.0, 26.959289], [11.855237, 1.471, 15.934986], [10.467604, 1.471, 21.427381], [9.079971, 1.471, 26.919776], [15.194049, 0.0, 18.334214], [13.806416, 0.0, 23.826609], [9.135538, 1.471, 18.301836], [7.747905, 1.471, 23.794231], [12.181563, 0.0, 14.814846], [10.79393, 0.0, 20.307241], [9.406297, 0.0, 25.799636], [6.321074, 1.471, 14.847224], [4.933441, 1.471, 20.339619], [15.464808, 1.471, 25.832014], [6.373689, 0.0, 17.695], [4.986056, 0.0, 23.187395], [12.320204, 1.471, 17.698484], [10.932571, 1.471, 23.190879], [9.082923, 0.0, 15.454059], [7.69529, 0.0, 20.946454], [6.307657, 0.0, 26.438849], [3.136408, 1.471, 15.450576], [13.667775, 1.471, 20.942971], [12.280142, 1.471, 26.435366]]}, "structure_after_relaxing_A": {"symbols": ["O", "O", "O", "O", "O", "O", "O", "O", "O", "O", "O", "O", "O", "O", "O", "O", "O", "O", "O", "O", "O", "O", "O", "O", "O", "O", "O", "O", "O", "O", "Al", "Al", "Al", "Al", "Al", "Al", "Al", "Al", "Al", "Al", "Al", "Al", "Al", "Ga", "Ga", "Ga", "Ga", "Ga", "Ga", "Ga", "O", "O", "O", "O", "O", "O", "O", "O", "O", "O", "O", "O", "O", "O", "O", "O", "O", "O", "O", "O", "O", "O", "O", "O", "O", "O", "O", "O", "O", "O", "Al", "Al", "Al", "Al", "Al", "Al", "Al", "Al", "Al", "Al", "Al", "Al", "Ga", "Ga", "Al", "Al", "Al", "Ga", "Ga", "Ga"], "cell": [[11.919, 0.0, 0.0], [0.0, 2.942, 0.0], [4.95304, 0.0, 27.55932]], "positions": [[1.735951, 0.0, 0.598346], [12.299443, 0.0, 6.189964], [10.885976, 0.0, 11.737064], [7.782523, 1.471, 0.648468], [6.381913, 1.471, 6.177449], [4.985728, 1.471, 11.707702], [5.631635, 0.0, 1.441249], [4.224959, 0.0, 6.964998], [2.821403, 0.0, 12.498436], [11.490869, 1.471, 1.431507], [10.095151, 1.471, 6.938389], [8.69161, 1.471, 12.461038], [9.26376, 0.0, 2.407261], [7.86611, 0.0, 7.932052], [6.487283, 0.0, 13.457513], [3.239909, 1.471, 2.407268], [1.84921, 1.471, 7.955264], [12.350643, 1.471, 13.490149], [1.280411, 0.0, 3.080461], [11.800822, 0.0, 8.621773], [7.286359, 1.471, 3.115159], [5.885939, 1.471, 8.642979], [4.901714, 0.0, 4.091649], [3.506807, 0.0, 9.626879], [10.879369, 1.471, 4.102994], [9.483404, 1.471, 9.62474], [8.7568, 0.0, 4.931587], [7.3545, 0.0, 10.456787], [2.73362, 1.471, 4.878852], [13.250715, 1.471, 10.412883], [7.457594, 0.0, 1.767193], [6.053632, 0.0, 7.294493], [4.657053, 0.0, 12.825893], [1.418957, 1.471, 1.726329], [11.938698, 1.471, 7.291787], [10.523698, 1.471, 12.84354], [3.078501, 0.0, 3.75114], [1.690122, 0.0, 9.287795], [9.073432, 1.471, 3.793628], [7.674772, 1.471, 9.320637], [10.558859, 0.0, 1.149117], [9.150775, 0.0, 6.658416], [7.756623, 0.0, 12.17485], [4.594039, 1.471, 1.129105], [3.184639, 1.471, 6.651831], [13.695091, 1.471, 12.187909], [11.898544, 0.0, 4.417113], [10.501821, 0.0, 9.956205], [5.942114, 1.471, 4.407662], [4.543495, 1.471, 9.93732], [9.45384, 0.0, 17.174334], [8.068281, 0.0, 22.666956], [3.60581, 1.471, 17.213919], [14.132742, 1.471, 22.706469], [13.362148, 0.0, 18.007459], [11.975501, 0.0, 23.500168], [7.298225, 1.471, 17.981294], [5.910984, 1.471, 23.473631], [5.096611, 0.0, 18.965606], [15.62922, 0.0, 24.464391], [10.952886, 1.471, 18.968226], [9.565917, 1.471, 24.461781], [10.359526, 0.0, 14.195368], [8.972368, 0.0, 19.675849], [7.585172, 0.0, 25.168964], [4.505142, 1.471, 14.167514], [15.035093, 1.471, 19.673229], [13.649002, 1.471, 25.172307], [14.025887, 0.0, 15.143303], [12.625831, 0.0, 20.633996], [11.239266, 0.0, 26.128726], [8.158687, 1.471, 15.157883], [6.770754, 1.471, 20.660161], [5.383747, 1.471, 26.157562], [6.003566, 0.0, 15.965849], [4.613065, 0.0, 21.466894], [15.148334, 0.0, 26.978413], [11.862799, 1.471, 15.938658], [10.467604, 1.471, 21.427381], [9.082298, 1.471, 26.923099], [15.194049, 0.0, 18.334214], [13.808956, 0.0, 23.830936], [9.135538, 1.471, 18.301836], [7.748687, 1.471, 23.795729], [12.196954, 0.0, 14.821871], [10.79393, 0.0, 20.307241], [9.407232, 0.0, 25.802959], [6.32163, 1.471, 14.832817], [4.933441, 1.471, 20.339619], [15.464599, 1.471, 25.846413], [6.371799, 0.0, 17.691297], [4.986056, 0.0, 23.187395], [12.321499, 1.471, 17.702419], [10.932571, 1.471, 23.190879], [9.076587, 0.0, 15.458], [7.69529, 0.0, 20.946454], [6.308411, 0.0, 26.440006], [3.147416, 1.471, 15.448674], [13.667775, 1.471, 20.942971], [12.279816, 1.471, 26.441907]]}}, "run_times": ["r²SCAN relaxation of a strained layer in the DFT code, 2 runs (20 atoms): 24 to 28 s each on 16 vCPUs (AMD EPYC, Intel Xeon).", "r²SCAN bands and permittivity of a strained layer in the DFT code, 2 runs (20 atoms): 62 to 117 s each on 16 vCPUs (AMD EPYC).", "r²SCAN, HSE06, dielectric-dependent hybrid and spin–orbit levels of a strained layer in the DFT code, 2 runs (20 atoms): 55 to 73 s each on 16 vCPUs (AMD EPYC).", "r²SCAN relaxation of the superlattice (100 atoms): 71 s on 16 vCPUs (Intel Xeon)."]}